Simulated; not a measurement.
{"formula": "Pt2AuGe4", "space_group": "C2/m", "property": "optical response and colour of a metal", "method": {"name": "r²SCAN", "program": "dft", "known_error": "In our tests on 21 metals, its reflectance near 633 nm missed the measured one by 4 percentage points in the median, but by 19 to 28 in copper, TiN and AuAl₂, and in an earlier test by 38 in VN."}, "notes": ["The spectrum is that of independent particles, without local fields or spin–orbit coupling. The free electrons' damping isn't calculated, but taken as 0.1 eV. The transitions between bands are smeared by 0.1 eV, and their lifetimes, which would smooth peaks and dips, are left out.", "A reflectance is a flat surface's at normal incidence, and the colour is that of its mirror reflection in daylight. They and ε are means over polarisations. The film is free-standing and has that mean ε, and the sunlight is AM1.5G. The sphere is far smaller than the wavelength, and a value for a range is a mean over photon energy.", "The lowest plasmon is taken as the first energy at which ε₁ rises through zero with an ε₂ under 2, or under 5 if that zero is sharp. The strongest peak of energy loss can lie far higher. Over 8 eV ε₁ often grazes zero, so the plasmon can be many eV wide, and another zero could have counted. Its energy hasn't been tested against measurement."], "values": {"unscreened_plasma_energy_of_free_electrons_eV": 5.34, "least_unscreened_plasma_energy_over_polarisations_eV": 3.81, "polarisation_of_plasmon_and_onset": "in the direction in which the crystal conducts best", "lowest_plasmon_eV": 16.84, "interband_onset_eV": null, "reflectance_percent": {"450 nm": 57, "550 nm": 59, "633 nm": 63, "650 nm": 64}, "permittivity_at_633_nm": {"ε1": -8.4, "ε2": 22}, "interband_ε2": {"0.5 eV": 54, "0.75 eV": 54, "1 eV": 43, "1.25 eV": 38, "1.5 eV": 32, "2 eV": 21, "3 eV": 16, "5 eV": 6.9}, "plasmonic_quality_−ε1/ε2_at_633_nm": 0.38, "colour_CIELAB": {"L*": 82, "a*": 2, "b*": 3, "C*": 3}, "sunlight_absorbed_by_an_opaque_piece_percent": 35, "daylight_through_a_10_nm_film_percent": 22, "width_of_hyperbolic_range_eV": 0.0, "absorption_of_a_small_sphere_in_water_um2_per_um3": {"400 to 700 nm": 14, "700 to 1350 nm": 3.9}, "mean_interband_ε2_from_800_to_2500_nm": 44}, "structure": {"cell": {"a": 7.269, "b": 4.022, "c": 9.341, "beta": 108.9}, "sites": [["Pt", "4i", 0.0747, 0, 0.3066], ["Au", "2a", 0, 0, 0], ["Ge", "4i", 0.2084, 0, 0.5964], ["Ge", "4i", 0.3651, 0, 0.1704]], "relaxed_in": "r²SCAN", "starting_structure": "a calculated one from the Alexandria database"}, "ground_state": {"method": "r²SCAN", "program": "dft", "energy_above_hull_meV_per_atom": 60, "magnetic_order": "none"}, "notes_on_the_results": {"notes": ["The free electrons' plasma energy is 5.34 eV (6.1 at 5° from a, 5.8 along b and 3.8 nearly perpendicular to the ab plane). The plasmon is given for light polarised in the direction in which the crystal conducts best. With the transitions between bands, the lowest plasmon lies at 16.84 eV, where that polarisation's ε₁ rises through zero and ε₂, with the free electrons' part, is 0.92.", "Up to 8 eV, the mean ε₂ of the transitions between bands has a local peak of 56 at 0.6 eV. For light polarised in the direction in which the crystal conducts best, the ε₂ of the transitions between bands is already over 1 at 0.3 eV, the lowest energy that is looked at, so no onset is given. A clear window, in which it stays under 1 just above the plasmon, is looked for only where the plasmon lies under 5 eV.", "At 633 nm, by axis, ε is −14 + 21i perpendicular to the bc plane, −12 + 26i along b and 0.26 + 21i along c. Depending on the polarisation, the reflectance runs from 55 to 68%, a contrast of 14 points by the unrounded values.", "The absorption of a small sphere of it in water has no strong, clear peak between 0.5 and 5 eV, but rises to 70 μm² per μm³ by 5 eV. The sphere's plasmon needs ε₁ near −3.5 and a small ε₂.", "From 1.87 eV to 3.10 eV, ε₁ is negative for one polarisation and positive for another, and that is the widest of several such stretches. But to count as hyperbolic it has to be larger in size than ε₂ in both, and no such range is 0.05 eV wide. Within that stretch it comes nearest at 2.68 eV, where ε is −8.3 + 16i along b and 4.4 + 18i nearly perpendicular to the ab plane."]}, "run_times": {"this_property": ["r²SCAN single point with independent-particle optics (7 atoms, 540 k-points, 106 bands, k·p interpolation between the k-points): 2.0 min on 4 vCPUs (AMD EPYC)."]}}